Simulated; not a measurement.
{"formula": "Sr(BF4)3", "space_group": "P6_3/m", "property": "plasma frequency and Fermi velocity", "method": {"name": "r²SCAN", "program": "The DFT code and BoltzTraP2 26.3.1", "known_error": "In our tests on 28 metals, its plasma frequencies missed the measured ones by 13% in the median and were mostly too high, most of all in the magnets Fe and FeSn, at 1.7 and 2.6 times the measured."}, "notes": ["BoltzTraP2 interpolated the bands from 144 irreducible k-points. The sums over the Fermi surface are at 300 K, without spin–orbit coupling. The plasma frequency is Drude's, unscreened. All electrons are taken to have one mean free path λ, which isn't calculated. Correlations that make electrons heavier are left out.", "These are the figures of the magnetic order that is given, and can change much with that order.", "The remaining notes are on the crystal's structure and ground state.", "Without a U, r²SCAN can turn an insulating oxide or halide with moments into a metal.", "r²SCAN can give a metal moments that are too large, or that the real one lacks, and can choose the wrong order."], "caution": "Some of these results are doubtful; see the notes after them.", "values": {"plasma_frequency_eV": 0.13, "rms_fermi_velocity_1e5_m_per_s": 0.09, "resistivity_times_mean_free_path_1e-16_ohm_m2": 291, "lowest_plasma_frequency_eV": 0.1, "highest_plasma_frequency_eV": 0.15, "resistivity_times_mean_free_path_along_best_axis_1e-16_ohm_m2": 246, "resistivity_times_mean_free_path_along_worst_axis_1e-16_ohm_m2": 456, "spin_polarisation_of_current_percent": -100}, "structure": {"cell": {"a": 9.129, "c": 6.111}, "sites": [["Sr", "2c", "1/3", "2/3", 0.25], ["B", "6h", 0.3926, 0.099, 0.25], ["F", "6h", 0.021, 0.4657, 0.25], ["F", "6h", 0.2182, 0.023, 0.25], ["F", "12i", 0.2016, 0.7457, 0.5629]], "relaxed_in": "r²SCAN", "starting_structure": "a calculated one from the Alexandria database"}, "ground_state": {"method": "r²SCAN", "program": "dft", "energy_above_hull_meV_per_atom": 53, "magnetic_order": "ferromagnetic", "kind_of_order_is_decided_in_this_method": false}, "notes_on_the_results": {"notes": ["The plasma frequency is 0.15 eV in the ab plane and 0.10 along c, with a root mean square of 0.13.", "The resistivity times λ is 246 × 10⁻¹⁶ Ω m² in the ab plane and 456 along c, with a harmonic mean of 291.", "The mean plasma frequency is 0.00 eV for the majority spin and 0.13 eV for the minority spin, which add in squares. In these sums the two spins have 0.00 and 1.15 states per eV and atom. With one relaxation time, the current's spin polarisation is 100%, in favour of the minority spin.", "A plasma frequency under 0.2 eV may be mostly the k-mesh's noise.", "The remaining notes are on the crystal's structure and ground state.", "The magnetic order is undecided, since a rougher run with opposed spins, which are slight within the atomic spheres, ended near or below parallel spins and wasn't followed up.", "The ground state's Fermi level lies less than 0.1 eV below a gap of about 9.5 eV, with 2 holes between them for every 32 atoms."]}, "run_times": {"this_property": ["r²SCAN single point with band energies, 5 runs (32 atoms, 288 k-points, spin-polarised): from 36 s (bands at 25 k-points) to 90 s (bands at 320 k-points) on 16 vCPUs (AMD EPYC), summing to 5.5 min.", "BoltzTraP2, band interpolation and Boltzmann transport, 3 runs (32 atoms): from 5 s (26 bands, 72 irreducible k-points) to 7 s (26 bands, 144 irreducible k-points) on 4 vCPUs (AMD EPYC), summing to 19 s.", "Together these used 89 vCPU-minutes."]}}